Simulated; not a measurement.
{"formula": "C10H10Br2Cl4CoN2", "space_group": "P-1", "property": "relaxed structure and formation energy", "method": {"name": "r²SCAN+rVV10", "program": "dft", "known_error": "On molecular and organic crystals with hydrogen in our tests, none with a Hubbard U, it put 14 formation energies 0.1 eV per atom below their measured enthalpies, and made volumes 5% too small, on average. Its competing phases and elements may have used any of our builds. Put on one zero, their energies agreed within 0.13 meV per atom in nine of ten, but about one magnetic run in fifty ended in another state."}, "notes": ["The hull is built from a list of measured and predicted phases of these elements, in the same method. Most of those were relaxed by a learned potential and then loosely by DFT, which in a few left the potential's cell as it was.", "In our tests the cohesive energies of 22 transition metals missed by 0.4 eV per atom on average, and a compound carries its elements' errors in proportion.", "The formation energy leaves out zero-point energy, which matters with so much hydrogen, and in our tests those of compounds rich in N–H bonds lay 0.06 to 0.19 eV per atom below their measured enthalpies.", "The cohesive energy is relative to free atoms, and not to free molecules.", "An organic compound can lie far above the hull and still keep, since its bonds change only over high barriers.", "The groups are judged by their atoms' distances, and leave out bonds to metals.", "A label such as N1 counts that element's sites, in the structure's order.", "Our list of phases has no other structure of this formula, so none was compared.", "Without a U, the gap in r²SCAN+rVV10 of a compound with moments on an open d shell can be several times too narrow.", "r²SCAN+rVV10 can choose the wrong magnetic order, or give one to a crystal that really has none."], "caution": "Some of these results are doubtful; see the notes after them.", "values": {"formation_energy_eV_per_atom": -0.238, "energy_above_hull_meV_per_atom": 209, "cohesive_energy_eV_per_atom": 4.49, "band_gap_eV": 1.61, "gap_is_direct": true, "least_direct_gap_eV": 1.61, "density_g_per_cm3": 2.14, "volume_Å3_per_atom": 13.89, "magnetic_order": "ferromagnetic", "kind_of_order_is_decided_in_this_method": false, "net_moment_μB_per_formula_unit": 3.0, "covalent_groups_of_non_metals_per_formula_unit": {"C5H5BrN": 2}, "dimensions_of_bonding": 0, "is_polar": false, "nearest_neighbours_Å": {"N–H": 1.03, "H–C": 1.08, "C–C": 1.38, "C–Br": 1.88, "H–Cl": 2.07, "Co–Cl": 2.25}, "neighbours": {"N1 and N2": "1 H at 1.03 to 1.04 Å and 2 C at 1.34 Å (C–N–C 123°)", "H1, H2, H4, H6, H7, H8, H9 and H10": "1 C at 1.08 to 1.09 Å", "H3": "1 N at 1.03 Å, facing 1 Cl at 2.38 Å (N–H···Cl 141°)", "H5": "1 N at 1.04 Å, facing 1 Cl at 2.07 Å (N–H···Cl 168°)", "Co": "4 Cl (2 at 2.25, 1 at 2.27 and 1 at 2.28 Å) [CoCl₄ tetrahedron]", "C1, C4, C8 and C10": "1 H at 1.08 to 1.09 Å, 1 N at 1.34 Å and 1 C at 1.38 Å (N–C–C 119°)", "C2 and C6": "2 C at 1.38 to 1.39 Å (120° apart) and 1 Br at 1.88 Å", "C3, C5, C7 and C9": "1 H at 1.08 Å and 2 C at 1.38 to 1.39 Å (C–C–C 119 to 120°)", "Br1 and Br2": "1 C at 1.88 Å", "Cl1": "1 H at 2.07 Å (bonded to another atom) and 1 Co at 2.28 Å", "Cl2, Cl3 and Cl4": "1 Co at 2.25 to 2.27 Å"}, "lowest_mixture_of_other_formulas": [{"formula": "C", "share_of_atoms": 0.345}, {"formula": "NH4Br", "space_group": "P-43m", "share_of_atoms": 0.276, "formation_energy_eV_per_atom": -0.6, "structure_is_from": "the Materials Project"}, {"formula": "NH4(HCl)3Cl", "space_group": "R3c", "share_of_atoms": 0.276, "formation_energy_eV_per_atom": -0.674, "structure_is_by_analogy": true}, {"formula": "CoCl2", "space_group": "R-3m", "share_of_atoms": 0.069, "formation_energy_eV_per_atom": -1.074, "structure_is_from": "the Materials Project"}, {"formula": "CoBr2", "space_group": "P-3m1", "share_of_atoms": 0.035, "formation_energy_eV_per_atom": -0.627, "structure_is_from": "the Materials Project"}], "energy_above_that_mixture_meV_per_atom": 209}, "structure": {"cell": {"a": 6.754, "b": 8.965, "c": 13.426, "alpha": 86.11, "beta": 84.1, "gamma": 86.61}, "sites": [["N", "2i", 0.0693, 0.3627, 0.1096], ["N", "2i", 0.1556, 0.2805, 0.6008], ["H", "2i", 0.0593, 0.9383, 0.1101], ["H", "2i", 0.0657, 0.1235, 0.3541], ["H", "2i", 0.0759, 0.4767, 0.1108], ["H", "2i", 0.112, 0.594, 0.4001], ["H", "2i", 0.1779, 0.3174, 0.6705], ["H", "2i", 0.2179, 0.629, 0.8206], ["H", "2i", 0.3576, 0.0711, 0.0335], ["H", "2i", 0.3553, 0.3511, 0.0382], ["H", "2i", 0.3704, 0.0464, 0.4347], ["H", "2i", 0.4213, 0.1561, 0.6005], ["Co", "2i", 0.4222, 0.6566, 0.2061], ["C", "2i", 0.0112, 0.673, 0.4405], ["C", "2i", 0.0459, 0.7286, 0.5302], ["C", "2i", 0.0616, 0.0592, 0.1094], ["C", "2i", 0.0964, 0.7023, 0.8501], ["C", "2i", 0.0905, 0.1687, 0.4244], ["C", "2i", 0.1019, 0.8559, 0.8495], ["C", "2i", 0.2283, 0.1328, 0.0671], ["C", "2i", 0.2302, 0.2865, 0.0683], ["C", "2i", 0.2617, 0.1244, 0.4702], ["C", "2i", 0.2921, 0.1823, 0.5596], ["Br", "2i", 0.2806, 0.6634, 0.5883], ["Br", "2i", 0.3369, 0.9463, 0.7957], ["Cl", "2i", 0.2384, 0.3461, 0.816], ["Cl", "2i", 0.2909, 0.6743, 0.058], ["Cl", "2i", 0.2968, 0.8569, 0.291], ["Cl", "2i", 0.3388, 0.4414, 0.2925]], "relaxed_in": "r²SCAN+rVV10", "before_relaxation": {"source": "a measured one from the Crystallography Open Database", "space_group": "P-1", "cell": {"a": 6.816, "b": 8.975, "c": 13.787, "alpha": 86.39, "beta": 85.45, "gamma": 86.87}, "sites": [["N", "2i", 0.0824, 0.363, 0.1055], ["N", "2i", 0.1456, 0.2731, 0.6024], ["H", "2i", 0.0549, 0.955, 0.1095], ["H", "2i", 0.0658, 0.1373, 0.3645], ["H", "2i", 0.0889, 0.4608, 0.1045], ["H", "2i", 0.1107, 0.6109, 0.4101], ["H", "2i", 0.1636, 0.3047, 0.66], ["H", "2i", 0.1842, 0.6368, 0.8254], ["H", "2i", 0.3347, 0.0715, 0.0382], ["H", "2i", 0.3488, 0.3313, 0.0366], ["H", "2i", 0.3499, 0.0597, 0.4423], ["H", "2i", 0.3965, 0.1479, 0.5938], ["Co", "2i", 0.42, 0.6624, 0.2084], ["C", "2i", 0.0174, 0.6786, 0.4409], ["C", "2i", 0.0473, 0.7281, 0.5297], ["C", "2i", 0.0624, 0.0605, 0.1082], ["C", "2i", 0.0789, 0.6978, 0.8533], ["C", "2i", 0.0874, 0.1731, 0.4259], ["C", "2i", 0.0915, 0.8501, 0.8516], ["C", "2i", 0.227, 0.1297, 0.0664], ["C", "2i", 0.2358, 0.2833, 0.0653], ["C", "2i", 0.2544, 0.127, 0.4721], ["C", "2i", 0.2818, 0.1788, 0.5614], ["Br", "2i", 0.279, 0.6608, 0.5891], ["Br", "2i", 0.3256, 0.9347, 0.7979], ["Cl", "2i", 0.2416, 0.3422, 0.8118], ["Cl", "2i", 0.2891, 0.6769, 0.061], ["Cl", "2i", 0.3052, 0.8657, 0.2913], ["Cl", "2i", 0.3311, 0.4484, 0.2929]]}}, "measured": ["Measured at 150 K: a = 6.816 Å, b = 8.975 Å, c = 13.787 Å, α = 86.39°, β = 85.45° and γ = 86.87° (CrystEngComm, 2003; COD 7204742). The relaxed volume is 3.9% smaller. In the measured cell, the relaxed fractional coordinates put every atom but H within 0.14 Å of its measured place, and every H within 0.25 Å. A measured place of H is often rough, above all where it was found with X-rays, which hardly see H and put it too near the atom that it is bonded to."], "notes_on_the_results": {"notes": ["DFT reaches this structure both by itself and after a learned potential has taken the relaxation's first steps. No distortion of lower symmetry was looked for, except any that an order of spins or orbitals brings, so the crystal may be unstable against one.", "The lowest orders that were compared lie within 1 meV per magnetic atom of each other, so in this method the crystal would order only below about 10 K, if at all, unless other pairs of spins couple more strongly.", "The strongest bonds, judged by their lengths, form separate C₅H₅NBr and CoCl₄ groups, and the shortest contact between those is H–Cl at 2.07 Å. Between atoms other than H it is C–Cl at 3.10 Å.", "The formation energy is relative to N₂ molecules, H₂ molecules, ferromagnetic fcc Co (lower in r²SCAN+rVV10 than its usual form), graphite, solid Br₂ and Cl₂ molecules.", "The magnetic order is undecided, since the lowest states are too close to rank with confidence.", "The band gap is direct, at the zone-boundary point k = (0, 0.5, 0). Both edges of the gap belong to the minority spin. The valence bands are as high at Γ, to within 0.01 eV. The conduction bands are as low at the zone-boundary point k = (0, 0.5, 0.5), to within 0.01 eV. Here k is in the reciprocal axes of the conventional cell."]}, "run_times": {"relaxation_and_ground_state": ["The learned potential PET-OMat, first guess at the structure, which DFT may not use (58 atoms): 24 s on 4 vCPUs (Intel Xeon).", "r²SCAN+rVV10 single point, 24 runs: from 13 s (116 atoms, 6 k-points, spin-polarised, light settings) to 48 s (58 atoms, 18 k-points, spin-polarised) on 16 vCPUs, summing to 10 min.", "r²SCAN+rVV10 relaxation, 6 runs (58 atoms, spin-polarised): from 28 s (48 k-points, 2 steps) to 2.2 min (18 k-points, 10 steps) on 16 vCPUs, summing to 7.4 min.", "r²SCAN+rVV10 single point with band energies, 2 runs (58 atoms, 48 k-points, spin-polarised): 58 s (bands at 36 k-points) and 86 s (bands at 84 k-points) on 16 vCPUs (AMD EPYC).", "Together these used 5.4 vCPU-hours."]}}